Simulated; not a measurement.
{"formula": "PbSb2O6", "space_group": "P-31m", "property": "Seebeck coefficient against doping and temperature", "of": {"carriers": "holes"}, "method": {"name": "Boltzmann equation at a constant relaxation time, on HSE06's bands with spin–orbit coupling, as our own script fitted them to its levels and r²SCAN's", "program": "The DFT code and BoltzTraP2 26.3.1", "known_error": "In our only tests with gaps over 1 eV in r²SCAN, on three oxides and TiCoSb, whose gaps reach 2.2 eV, it fell short of all 14 measured coefficients, typically by a third."}, "notes": ["BoltzTraP2 interpolated the bands from 149 k-points that symmetry leaves distinct, and misses further points near the edges by about 1 meV.", "Each mass is that of one parabolic band with as many holes and the same conductivity or Seebeck coefficient.", "The values without an axis are for grains of all orientations side by side.", "While one sign of carrier conducts, the coefficient depends on how the relaxation time changes with energy, and not on its length. The second set of values has scattering in proportion to the density of states, which in doped crystals missed measurements by more, nearly always falling short, and sometimes had the wrong sign.", "Doping only moves the Fermi level in the static crystal's bands, which is crude at 10²¹ per cm³. Phonon drag and polarons are left out, and whether the crystal can be so doped or so heated isn't calculated.", "The remaining notes are on the crystal's structure and ground state.", "The gap in r²SCAN is typically 20 to 30% too narrow, by our tests.", "With spin–orbit coupling a gap in r²SCAN is usually too narrow, so it needn't be nearer the real one than the gap without."], "caution": "Some of these results are doubtful; see the notes after them.", "structure": {"cell": {"a": 5.318, "c": 5.409}, "sites": [["Pb", "1a", 0, 0, 0], ["Sb", "2d", "1/3", "2/3", 0.5], ["O", "6k", 0.3792, 0, 0.2959]], "relaxed_in": "r²SCAN", "starting_structure": "a measured one from the Crystallography Open Database"}, "values": {"net_doping_per_cm3": [1e+18, 1e+19, 1e+20, 1e+21], "seebeck_coefficient_microvolt_per_K": {"300 K": [502, 306, 131, 42], "600 K": [599, 402, 214, 88], "900 K": [666, 468, 276, 127]}, "seebeck_coefficient_with_scattering_by_density_of_states_microvolt_per_K": {"300 K": [449, 255, 90, 5], "600 K": [538, 341, 155, 20], "900 K": [592, 394, 202, 47]}, "seebeck_coefficient_by_axis_microvolt_per_K": {"a": {"300 K": [502, 307, 131, 42], "600 K": [599, 402, 214, 88], "900 K": [666, 468, 276, 126]}, "c": {"300 K": [502, 306, 131, 42], "600 K": [599, 402, 214, 89], "900 K": [666, 468, 277, 128]}}, "conductivity_over_relaxation_time_1e18_per_ohm_m_s": {"300 K": [0.042, 0.42, 4.0, 32], "600 K": [0.039, 0.39, 3.7, 31], "900 K": [0.035, 0.35, 3.4, 29]}, "conductivity_over_relaxation_time_by_axis_1e18_per_ohm_m_s": {"a": {"300 K": [0.033, 0.33, 3.1, 25], "600 K": [0.03, 0.3, 2.9, 24], "900 K": [0.028, 0.27, 2.7, 23]}, "c": {"300 K": [0.06, 0.6, 5.8, 46], "600 K": [0.055, 0.55, 5.4, 44], "900 K": [0.05, 0.5, 4.9, 42]}}, "fermi_level_below_the_valence_band_top_eV": {"300 K": [-0.09, -0.02, 0.06, 0.28], "600 K": [-0.23, -0.11, 0.03, 0.26], "900 K": [-0.4, -0.22, -0.03, 0.23]}, "conductivity_mass_in_electron_masses": {"300 K": [0.67, 0.68, 0.7, 0.88], "600 K": [0.73, 0.73, 0.75, 0.91], "900 K": [0.8, 0.8, 0.82, 0.97]}, "seebeck_mass_in_electron_masses": {"300 K": [1.1, 1.1, 1.1, 1.4], "600 K": [1.1, 1.1, 1.2, 1.6], "900 K": [1.3, 1.3, 1.3, 1.6]}, "highest_power_factor_over_relaxation_time_1e10_W_per_m_K2_s": {"300 K": 6.9, "600 K": 24, "900 K": 47}, "doping_at_that_power_factor_per_cm3": {"300 K": 9e+19, "600 K": 1e+21, "900 K": 1e+21}, "seebeck_coefficient_at_that_power_factor_microvolt_per_K": {"300 K": 136, "600 K": 88, "900 K": 127}, "with_a_coefficient_of_at_least_100_microvolt_per_K": {"highest_power_factor_over_relaxation_time_1e10_W_per_m_K2_s": {"600 K": 22}, "doping_at_that_power_factor_per_cm3": {"600 K": 7e+20}, "seebeck_coefficient_at_that_power_factor_microvolt_per_K": {"600 K": 100}}, "gap_of_these_bands_eV": 3.21}, "ground_state": {"method": "r²SCAN", "program": "dft", "energy_above_hull_meV_per_atom": 0, "magnetic_order": "none"}, "notes_on_the_results": {"notes": ["The bands are r²SCAN's, corrected by a fit to HSE06's own levels at 43 k-points. Near the edges the fit misses a point that is left out of it by about 2 meV, on average.", "The bands have a gap of 3.21 eV, against a gap of 2.50 eV in r²SCAN with spin–orbit coupling.", "Within 0.3 eV of their top, the valence bands have maxima at a point near k = (0.33, 0.33, 0.17) (2 valleys). Here k is in the reciprocal axes of the conventional cell. Valleys with a barrier of under 15 meV between them count as one.", "The highest power factor is sought among the dopings of 10¹⁷ to 10²¹ per cm³ that give the coefficient the carriers' own sign, and leave the Fermi level within 0.5 eV of the gap. At 600 and 900 K it is still rising at one of those limits. At 600 K its coefficient is under 100 μV/K in size, so the carriers' own conduction of heat would leave a poor thermoelectric."]}, "run_times": {"this_property": ["r²SCAN+SOC single point with band energies, 2 runs (9 atoms, 81 k-points): 11 s (bands at 44 k-points) and 13 s (bands at 121 k-points) on 16 vCPUs (AMD EPYC).", "r²SCAN+SOC single point with band energies, 4 runs (9 atoms, 81 k-points): from 11 s (bands at 13 k-points) to 21 s (bands at 17 k-points) on 4 vCPUs, summing to 64 s.", "Gaussian-process model of a hybrid's correction to the bands, 3 runs: 1 s each on 4 vCPUs (Intel Xeon), summing to 3 s.", "HSE06+SOC single point with band energies, 2 runs (9 atoms, 4×4×4 k-mesh, light settings): 64 s (bands at 18 k-points) and 75 s (bands at 12 k-points) on 16 vCPUs (AMD EPYC).", "BoltzTraP2, band interpolation and Boltzmann transport (9 atoms, 2 bands, 149 irreducible k-points): 4 s on 4 vCPUs (Intel Xeon).", "BoltzTraP2, band interpolation and search for valleys (9 atoms, 2 bands, 149 irreducible k-points): 3 s on 4 vCPUs (Intel Xeon).", "Together these used 48 vCPU-minutes."]}}